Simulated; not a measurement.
{"formula": "Sr6YAl(BO3)6", "space_group": "R-3", "property": "point defect", "of": {"defect": "Mg on Y's site"}, "method": {"name": "r²SCAN supercell at one k-point, searched from several starting structures in PBEsol, relaxed in VASP, given its energies by single points in our DFT code, corrected for its size, and set against HSE06's band edges", "program": "VASP 6.6.1 for the supercells' structures, with our DFT code for their energies, our DFT code for the band edges and the permittivity, and pydefect 0.10.1 for the correction", "known_error": "Twenty-four acceptors' levels were 0.26 eV from measured ones on average, and mostly too deep, and localised holes were up to 0.8 eV too deep; formation energies were 0.5 eV off for Schottky and Frenkel pairs, nearly all in halides, and a like calculation of neutral oxygen vacancies was 0.8 eV off. All those tests but the oxygen vacancies' had VASP's energies for the supercells, and not our DFT code's. The cells weren't relaxed again in our DFT code, which would usually change the energies only slightly. A capture's relaxation and emission peak are more sensitive to that."}, "notes": ["Charges from +3 to −1 were calculated, in a supercell of 128 atoms whose images lie 12.2 Å apart. There, at one mean-value k-point, away from Γ, VASP relaxed 17 defect structures with PBEsol, and then, with r²SCAN, the best at each charge that the defect held. A relaxation stops, often at its first step in the second functional, once it is predicted to gain under 4 meV more in the first or 8 meV in the second, and that gain is counted. One that runs out of steps may have up to 50 meV left. The size correction (after Kumagai and Oba) uses a static permittivity of 10.1 to 10.4 by axis.", "The remaining notes are on the crystal's structure and ground state.", "The gap in r²SCAN is typically 20 to 30% too narrow, by our tests."], "caution": "Some of these results are doubtful; see the notes after them.", "structure": {"cell": {"a": 12.164, "c": 9.089}, "sites": [["Sr", "18f", 0.042, 0.4725, 0.3045], ["Y", "3a", 0, 0, 0], ["Al", "3b", 0, 0, 0.5], ["B", "18f", 0.0573, 0.1901, 0.244], ["O", "18f", 0.0088, 0.2633, 0.195], ["O", "18f", 0.0312, 0.8701, 0.151], ["O", "18f", 0.0413, 0.1494, 0.3884]], "relaxed_in": "r²SCAN", "starting_structure": "a calculated one from the Materials Cloud three-dimensional crystals database, as copied in the data set Massive Atomic Diversity"}, "values": {"host_band_gap_eV": 6.82, "stable_charges": [0, -1], "further_charges_may_be_stable": true, "transition_levels": [{"charges": "0/-1", "above_valence_band_eV": 1.64, "below_conduction_band_eV": 5.18, "kind": "hole localised at the defect"}], "formation_energy_with_fermi_level_at_valence_band_top_eV": {"0": 0.82, "-1": 2.46}, "formation_energy_with_fermi_level_in_mid_gap_eV": -0.95, "growth_for_these_energies": {"favours_the_defect": "most", "chemical_potentials_from_elements_at_0_K_eV": {"Mg": -5.22, "Y": -9.04}, "in_equilibrium_with": ["O₂ gas at 1000 K and 1 bar", "solid SrAl₁₂O₁₉ from the Materials Project", "solid Sr₃(BO₃)₂ from the Materials Project", "solid SrAlB₃O₇ (structure by analogy)", "solid Sr₂Mg(BO₃)₂ from the Materials Project"]}, "unpaired_electrons": {"0": 1, "-1": 0}, "capture_of_a_carrier": {"charge_before": 0, "captures": "electron", "zero_phonon_line_eV": 5.18, "relaxation_energy_eV": 1.37, "mean_phonon_energy_meV": 81, "huang_rhys_factor": 16.9, "classical_barrier_to_nonradiative_capture_eV": 2.65, "emission_peak_if_radiative_eV": 3.81, "emission_width_at_300_K_eV": 0.82}}, "ground_state": {"method": "r²SCAN", "program": "our DFT code", "energy_above_hull_meV_per_atom": 0, "magnetic_order": "none"}, "notes_on_the_results": {"notes": ["Aligned by the mean electrostatic potential, HSE06's valence-band top lies 0.85 eV below r²SCAN's, and its conduction-band bottom 0.22 eV above r²SCAN's, whose gap is 5.75 eV with the supercell's settings. Unless it is said below, a deep level stays put while those edges move, so its depth changes by that edge's shift.", "The formation energies and levels are from single points in our DFT code with r²SCAN, at the same k-point, on the structures that VASP relaxed: the perfect cell's and the defect's at charges of +3, +1, 0 and −1, and also as the trapped hole distorts it. The elements' energies are our DFT code's too, as the chemical potentials are. The structures, the spins, the orbitals that decide which states count and the relaxation that follows a capture are VASP's. So are r²SCAN's own gap and band edges above, and the energy by which the perfect crystal traps a carrier, which therefore compares only roughly with the energies here. Any other structure's energy is VASP's, plus the two codes' difference at the nearest of those charges.", "At the level (0/−1) the hole is localised on a pair of O that were 2.41 Å apart. Its energy is taken from the orbital that it empties, in the distorted cell with that orbital filled, since r²SCAN would spread it out, and moves with the valence-band top from r²SCAN to HSE06. It isn't known whether the defect can turn positive, since no starting structure put a second hole into the first one's distortion.", "At a charge of −1, it has 6 O at 2.15 Å, where Y had 6 O at 2.26 Å. At a charge of 0 the defect has the localised hole. It is shared by two O, which close from 2.41 to 2.22 Å and hold 52% and 38% of its orbital.", "At a charge of 0 the defect can capture an electron from the conduction-band bottom, which frees 5.18 eV. The atoms then move, by 3.0 amu^½ Å in mass-weighted distance, and give 1.37 eV to phonons, so the emission peaks at 3.81 eV. Of that relaxation, 0.39 eV is the correction for the cell's size, mostly for the ions' polarisation beyond it. The motion and its forces are only those within the cell. By the forces that set off that motion, the phonons' mean energy is 81 meV, and so the Huang–Rhys factor is 17. That makes the band 0.78 eV wide at half its height in the cold, and 0.82 eV at 300 K. The two states' parabolas cross 2.7 eV up, which is the classical barrier to capture without light. Any error in HSE06's gap passes into these energies. Stiff modes rule the phonons' mean energy, so the Huang–Rhys factor is a lower bound. The electron is taken from its band's edge, though by this method it first traps itself in this crystal, by 1.00 eV, which would lower the zero-phonon line by as much. In our tests in GaN, this method's emission peaks were 0.15 to 0.9 eV too low.", "At a charge of +1, r²SCAN's own state would be stable. It is left out, since this method can't put a further hole's energy on the same footing as the trapped first one's, so the defect may well turn positive.", "These further numbers aren't settled. States at a charge of +2 and +1 aren't counted, since this method can't put a further, loosely held hole on the same footing as the trapped first one. If they are counted, then by r²SCAN's own states, at +3, +2, +1, 0 and −1, without the trapped one, (+2/+1) lies 0.52 eV above the valence-band top, and (+1/0) lies 0.84 eV above the valence-band top.", "By this method a hole also traps itself in the perfect crystal, by 0.98 eV, so no more than the rest of its depth binds it to the defect.", "O₂ is taken as no richer than at 1000 K and 1 bar, and all else is at 0 K. With the Fermi level less than 4.36 eV below the conduction-band bottom its energy is below zero, so it would form until it had pushed the Fermi level back.", "Only the nearest neighbours are listed, so longer bonds may be left out. HSE06 often makes so wide a gap too narrow, by a few tenths of an eV or, in the widest, by over 2 eV, so levels may lie further from one edge or both than is given, and one just inside the true gap may be missed. The edges' error also passes into the formation energies of charged states, and of those with a shallow or localised carrier."]}, "run_times": {"this_property": ["Our DFT code, r²SCAN single point, 8 runs: from 13 s (32 atoms, 3×3×3 k-mesh) to 2.1 min (128 atoms, 1 k-point, spin-polarised, charged cell) on 4 vCPUs, summing to 11 min.", "Our DFT code, HSE06 single point with band energies (32 atoms, 3×3×3 k-mesh, bands at 1 k-point): 1.7 min on 16 vCPUs (Intel Xeon).", "Our DFT code, r²SCAN single point with band energies (32 atoms, 4×4×4 k-mesh, bands at 4 k-points): 12 s on 16 vCPUs (Intel Xeon).", "Our DFT code, r²SCAN DFPT Γ-point phonons, permittivity and Born charges with their ground state (32 atoms, 3×3×3 k-mesh, further k-points of its own for the field's response): 59 s on 16 vCPUs (AMD EPYC).", "pydefect, finite-size charge corrections, 25 runs: 2 to 4 s each on 4 vCPUs, summing to 62 s.", "Our DFT code, r²SCAN single point with band energies (32 atoms, 4×4×4 k-mesh, bands at 14 k-points): 21 s on 4 vCPUs (Intel Xeon).", "Its runs, timed or not, include those on the perfect crystal, and any on an element, but not those behind its hull of competing phases."]}}